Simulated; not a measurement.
{"formula": "Nb5Mo4Ru", "space_group": "P4/mmm", "property": "Bader charges", "method": {"name": "r²SCAN, with Bader's analysis of the density", "program": "our DFT code", "known_error": "In our tests on over 100 crystals, our DFT code's and VASP's mean charges of an element differed by 0.01 e in the median, and by about 0.3 e at most, in perchlorates, where our DFT code's match a calculation with all the electrons."}, "notes": ["Sites are numbered by element in the order of the structure's list, and are given only where an element's atoms differ by 0.05 e or more.", "A Bader charge is not an oxidation state: in a salt it's usually smaller, and in an alloy it also counts how the atoms share the space.", "Our own script averages the atoms' charges, and gives any maximum of the density on a bond between two like atoms of a non-metal or metalloid to those atoms.", "Electrons between the atoms, as in an electride, count as an atom's unless the density has a maximum there."], "values": {"mean_charges_e": {"Nb": 0.7, "Mo": -0.58, "Ru": -1.2}, "charges_of_unlike_sites_e": {"Nb1": 0.57, "Nb2": 0.6, "Nb3": 0.87}, "mean_basin_volumes_Å3": {"Nb": 14.7, "Mo": 18.1, "Ru": 19.4}}, "structure": {"cell": {"a": 3.208, "c": 16.068}, "sites": [["Nb", "1a", 0, 0, 0], ["Nb", "2g", 0, 0, 0.2017], ["Nb", "2g", 0, 0, 0.4002], ["Mo", "2h", 0.5, 0.5, 0.1001], ["Mo", "2h", 0.5, 0.5, 0.3021], ["Ru", "1d", 0.5, 0.5, 0.5]], "relaxed_in": "r²SCAN", "starting_structure": "a calculated one from the Alexandria database"}, "ground_state": {"method": "r²SCAN", "program": "our DFT code", "energy_above_hull_meV_per_atom": 18, "magnetic_order": "none"}, "run_times": {"this_property": ["Our DFT code, r²SCAN single point with Bader charges (10 atoms, 512 k-points): 32 s on 4 vCPUs (AMD EPYC)."]}}